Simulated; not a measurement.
{"formula": "Ag(O2)F", "space_group": "Cmcm", "property": "orbital make-up of the electronic states", "method": {"name": "r²SCAN+rVV10, with Löwdin's projections of the states", "program": "our DFT code", "known_error": "In our tests on 61 crystals, our DFT code and VASP agreed within 0.05 eV on a centre and 1 point on a share nine times in ten, but another choice of orbitals often changes a share by 10 to 60% of itself, and typically moves a centre by 0.1 eV, or by 0.3 for an early metal's d and 0.7 for a metal's p."}, "notes": ["Our DFT code projects the states on free atoms' orbitals, made orthogonal by Löwdin's method, and our own script averages over energy, so counts and shares are approximate.", "A shell's centre is the mean energy of the middle 80% of its filled states, over all its element's atoms, and its marks are the means around their 10% and 90% points. Its count includes its share of the bonds, so a formally empty shell has one too.", "What a shell has below the lowest energy that is counted, as in the 2s bands of N, O and F, is left out, so its count can be short.", "Energies are from the valence-band top, and states are counted down to −12 eV. A shell may have gaps between its marks, so its centre is a mean and needn't be a level. Weight in a distant band can pull a mark far out, and the centre too.", "The shares of the highest filled and the lowest empty state are means over any states that are degenerate with them. Those within 0.3 eV can differ, since a flatter band nearby can outweigh that state.", "The rest of the states lies in shells that aren't named, such as most elements' outer s, or in no orbital, as between the atoms. Most metals' empty p shells aren't projected on, so their neighbours' counts and shares take in part of that weight.", "The remaining notes are on the crystal's structure and ground state.", "Where the moments lie on non-metals, the gap in r²SCAN+rVV10 can be far narrower than a hybrid functional's.", "r²SCAN+rVV10 can choose the wrong magnetic order, or give one to a crystal that really has none."], "caution": "The crystal's structure or ground state is in some doubt; see the notes after the results.", "values": {"filled_shells": {"Ag 4d": {"electrons_per_atom": 9.8, "centre_eV": -1.57, "lower_mark_eV": -3.5, "upper_mark_eV": -0.6}, "O 2p": {"electrons_per_atom": 3.8, "centre_eV": -6.33, "lower_mark_eV": -9.0, "upper_mark_eV": -1.8}, "F 2p": {"electrons_per_atom": 5.7, "centre_eV": -3.58, "lower_mark_eV": -5.1, "upper_mark_eV": -0.8}}, "shares_within_0.3_eV_of_the_valence_band_top_percent": {"Ag 4d": 60, "F 2p": 28, "O 2p": 6, "the rest": 5}, "shares_within_0.3_eV_of_the_conduction_band_bottom_percent": {"O 2p": 89, "Ag 4d": 5, "F 2p": 3, "the rest": 3}, "shares_of_the_highest_filled_state_percent": {"Ag 4d": 60, "F 2p": 30, "O 2p": 6, "the rest": 4}, "shares_of_the_lowest_empty_state_percent": {"O 2p": 87, "Ag 4d": 6, "F 2p": 5, "the rest": 3}}, "structure": {"cell": {"a": 4.219, "b": 11.261, "c": 4.365}, "sites": [["Ag", "4c", 0, 0.166, 0.25], ["O", "8g", 0.1441, 0.4435, 0.25], ["F", "4c", 0, 0.7129, 0.25]], "relaxed_in": "r²SCAN+rVV10", "starting_structure": "a calculated one from the Materials Project"}, "ground_state": {"method": "r²SCAN+rVV10", "program": "our DFT code", "energy_above_hull_meV_per_atom": 70, "magnetic_order": "antiferromagnetic"}, "notes_on_the_results": {"notes": ["The remaining notes are on the crystal's structure and ground state.", "The crystal's relaxation moved far from the starting structure.", "The crystal's relaxation began in space group C2/m with 8 atoms in the primitive cell, and ended within 0.03 Å of the higher symmetry of space group Cmcm."]}, "run_times": {"this_property": ["Our DFT code, r²SCAN+rVV10 single point with density of states (16 atoms, 140 k-points, 910-point k-mesh for the density of states, spin-polarised): 79 s on 16 vCPUs (AMD EPYC)."]}}